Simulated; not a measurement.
{"formula": "Sr3Si2As4", "space_group": "C2/c", "property": "point defect", "of": {"defect": "As vacancy", "site": ["As", "8f", 0.245, 0.4334, 0.2523]}, "method": {"name": "DD-RSH-CAM supercell at one k-point, with the atoms held where r²SCAN+rVV10 left them after a search in PBEsol, and corrected for its size", "program": "VASP 6.6.1, with our DFT code for the band gap and the permittivities, and pydefect 0.10.1 for the correction", "known_error": "This sort of defect wasn't checked systematically, but donors' levels deeper than 0.1 eV were 0.4 eV from measured ones on average, and anion vacancies' 0.2 eV."}, "notes": ["VASP then ran DD-RSH-CAM on four of the defect's structures and on the perfect cell, with the atoms held. Those are the states that were stable in r²SCAN or might become so, and the hybrid hasn't tested any other charge. The valence-band top is the perfect cell's highest level, moved by r²SCAN's step from its k-point to the true top, and the gap of 1.6 eV is DD-RSH-CAM's by our DFT code. DD-RSH-CAM's share of exact exchange falls from 100% at short range to 12% at long range, which is the inverse of the crystal's electronic permittivity, and is half way between at 0.4 Å.", "Only the nearest neighbours are listed, so longer bonds may be left out.", "A shallow level's depth isn't the hybrid's own, since the model takes its mass and permittivity from the study in r²SCAN.", "The remaining notes are on the crystal's structure and ground state.", "The gap in r²SCAN+rVV10 is typically 20 to 30% too narrow, by our tests."], "caution": "Some of these results are doubtful; see the notes after them.", "values": {"host_band_gap_eV": 1.59, "stable_charges": [3, 1, 0], "further_charges_may_be_stable": true, "transition_levels": [{"charges": "+3/+1", "above_valence_band_eV": 0.12, "below_conduction_band_eV": 1.47}, {"charges": "+1/0", "above_valence_band_eV": 1.56, "below_conduction_band_eV": 0.03, "kind": "shallow donor"}]}, "structure": {"cell": {"a": 9.197, "b": 16.824, "c": 7.373, "beta": 122.49}, "sites": [["Sr", "4e", 0, 0.0582, 0.25], ["Sr", "4e", 0, 0.5655, 0.25], ["Sr", "4e", 0, 0.8136, 0.25], ["Si", "8f", 0.1514, 0.3209, 0.3441], ["As", "8f", 0.245, 0.4334, 0.2523], ["As", "8f", 0.2467, 0.1968, 0.2816]], "relaxed_in": "r²SCAN+rVV10", "starting_structure": "a measured one from the Crystallography Open Database"}, "ground_state": {"method": "r²SCAN+rVV10", "program": "our DFT code", "energy_above_hull_meV_per_atom": 0, "magnetic_order": "none"}, "notes_on_the_results": {"notes": ["Charges from +3 to −1 were calculated, in a supercell of 54 atoms whose images lie 10.5 Å apart. There, at one mean-value k-point, away from Γ, VASP relaxed ten defect structures with PBEsol, and then, with r²SCAN+rVV10, the best at each charge that the defect held. A relaxation stops, often at its first step in the second functional, once it is predicted to gain under 4 meV more in the first or 8 meV in the second, and that gain is counted. One that runs out of steps may have up to 50 meV left. The size correction (after Kumagai and Oba) uses a static permittivity of 13.2 to 15.1 by axis. Of two sites it is on the one that is lowest at a charge of +1, by 0.23 eV in PBEsol. Its other charges were started only there, and on another site its levels may differ.", "As the Fermi level rises through the gap, the defect's charge seems to go from +3 to +1, then 0. (+3/+1) lies 0.12 eV above the valence-band top and 1.47 eV below the conduction-band bottom. It takes more than one electron at once, but there the charge +2 lies 0.09 eV higher, so near that a negative U isn't shown. (+1/0) is shallow: no deeper state of its electron was found, and a hydrogen-like model with a calculated band mass of 0.41 free-electron masses binds it by roughly 0.027 eV. No negative state was found to be stable in the gap.", "Counting from the valence-band top, the study from r²SCAN+rVV10's energies, in HSE06's gap of 1.5 eV, has (+1/0) shallow, about 0.027 eV from the conduction-band bottom by a hydrogen-like model.", "At a charge of +1, its nearest Si (at first 2.33 Å away) moves about 0.25 Å inwards. At a charge of +3, one Si atom nearby moves 1.1 Å away from the site, and then has 1 Si at 2.27 Å and 3 As at 2.31 to 2.69 Å.", "That near the valence-band top, and at so high a charge, (+3/+1) may not lie in the gap at all, given the error of the correction for the cell's size. No search was made for a distortion that traps its electron on the host's atoms, and one so light is taken to stay free.", "The study in r²SCAN has these doubts, which the hybrid hasn't tested. A separate search, for the crystal's doping limits, found this defect lower, with a formation energy at the valence-band top of 3.63 eV at a charge of −1, though perhaps on another site. So a stable charge or a level may be missing or wrong here."]}, "run_times": {"this_property": ["Our DFT code, r²SCAN DFPT permittivity and Born charges with their ground state (18 atoms, 48 k-points, further k-points of its own for the field's response): 6 s on one H100 GPU.", "Our DFT code, RPA@r²SCAN dielectric matrix at one q-point with its ground state (18 atoms, 3 k-points, 2,007 empty bands, 150 eV screening cutoff): 2.0 min on 16 vCPUs (AMD EPYC).", "Our DFT code, DD-RSH-CAM single point (18 atoms, 36 k-points): 2.6 min on 32 vCPUs (AMD EPYC).", "Our DFT code, DD-RSH-CAM's screened stand-in single point with band energies (18 atoms, 36 k-points, bands at 6 k-points): 3.5 min on 32 vCPUs (AMD EPYC).", "Our DFT code, r²SCAN single point (18 atoms, 3×3×3 k-mesh): 10 s on 4 vCPUs (AMD EPYC).", "Our DFT code, r²SCAN single point (18 atoms, 90 k-points): 10 s on 16 vCPUs (AMD EPYC).", "Our DFT code, r²SCAN single point with band energies (18 atoms, 3×3×3 k-mesh, bands at 66 k-points): 15 s on 16 vCPUs (AMD EPYC).", "Our DFT code, r²SCAN single point with band energies, 2 runs (18 atoms): 11 s (3×3×3 k-mesh, bands at 5 k-points) and 20 s (40 k-points, bands at 4 k-points) on 4 vCPUs (AMD EPYC).", "Our DFT code, HSE06 single point with band energies (18 atoms, 36 k-points, bands at 5 k-points): 3.0 min on 32 vCPUs (AMD EPYC).", "Our DFT code, r²SCAN DFPT Γ-point phonons, permittivity and Born charges with their ground state (18 atoms, 48 k-points, further k-points of its own for the field's response): 3.0 min on 16 vCPUs (AMD EPYC).", "pydefect, finite-size charge corrections, 14 runs: 2 to 4 s each on 4 vCPUs, summing to 33 s.", "Its runs, timed or not, include those on the perfect crystal, and the semilocal search for the defect's structures."]}}